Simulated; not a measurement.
{"formula": "Cs2NaMnF6", "space_group": "C2/m", "property": "Bader charges", "method": {"name": "r²SCAN+U (U = 1.7 eV on Mn), with Bader's analysis of the density", "program": "our DFT code", "known_error": "In our tests on over 100 crystals, our DFT code's and VASP's mean charges of an element differed by 0.01 e in the median, and by about 0.3 e at most, in perchlorates, where our DFT code's match a calculation with all the electrons."}, "notes": ["Sites are numbered by element in the order of the structure's list, and are given only where an element's atoms differ by 0.05 e or more.", "A Bader charge is not an oxidation state: in a salt it's usually smaller, and in an alloy it also counts how the atoms share the space.", "Our own script averages the atoms' charges, and gives any maximum of the density on a bond between two like atoms of a non-metal or metalloid to those atoms.", "The remaining notes are on the crystal's structure and ground state.", "In our tests on five chlorides and bromides, the gap in r²SCAN with a U was up to 1.5 eV too narrow. We have tested no fluoride, whose gap may be several eV too narrow.", "r²SCAN+U can choose the wrong magnetic order, or give one to a crystal that really has none.", "With a U, an order of the d orbitals can distort a crystal far more than it really does."], "caution": "The crystal's structure or ground state is in some doubt; see the notes after the results.", "values": {"mean_charges_e": {"Cs": 0.92, "Na": 0.9, "Mn": 2.03, "F": -0.8}, "charges_of_unlike_sites_e": {"F1": -0.85, "F2": -0.85, "F3": -0.77, "F4": -0.77}, "mean_basin_volumes_Å3": {"Cs": 32.8, "Na": 8.0, "Mn": 7.5, "F": 15.2}}, "structure": {"cell": {"a": 11.012, "b": 6.161, "c": 10.757, "beta": 109.4}, "sites": [["Cs", "4i", 0.1358, 0, 0.383], ["Cs", "4i", 0.2778, 0, 0.8484], ["Na", "4i", 0.4114, 0, 0.2107], ["Mn", "2a", 0, 0, 0], ["Mn", "2d", 0, 0.5, 0.5], ["F", "4i", 0.1986, 0, 0.112], ["F", "4i", 0.3894, 0, 0.6253], ["F", "8j", 0.032, 0.2166, 0.8921], ["F", "8j", 0.1021, 0.2878, 0.6116]], "relaxed_in": "r²SCAN+U (U = 1.7 eV on Mn)", "starting_structure": "a calculated one from the Materials Project"}, "ground_state": {"method": "r²SCAN+U", "program": "our DFT code", "energy_above_hull_meV_per_atom": 0, "magnetic_order": "ferromagnetic", "kind_of_order_is_decided_in_this_method": false}, "notes_on_the_results": {"notes": ["The remaining notes are on the crystal's structure and ground state.", "The crystal's relaxation began in space group R-3m with 20 atoms in the primitive cell, and didn't keep that symmetry.", "The magnetic order is undecided, since the lowest states are too close to rank with confidence."]}, "run_times": {"this_property": ["Our DFT code, r²SCAN+U single point with Bader charges (20 atoms, 108 k-points, spin-polarised): 38 s on 16 vCPUs (AMD EPYC)."]}}